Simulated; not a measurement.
{"formula": "PuP2O6F2", "space_group": "C2/m", "property": "one free layer's structure and bands, and the energy to peel it off the crystal", "method": {"name": "r²SCAN+rVV10, with HSE06 for the gap that is marked so", "program": "dft", "known_error": "Layers with moments or a Hubbard U are all but untested against measurement, and in our tests of r²SCAN+rVV10 on others its exfoliation energies lay within the wide scatter of measurements for three crystals and 35% under the one measurement for a fourth, the gaps of 11 monolayers were on average a fifth narrower than tunnelling spectra give on a substrate (which itself narrows them), and the ionisation energies of three dichalcogenides were within 0.15 eV of the usual values on a substrate, so that with the narrow gaps their affinities came out 0.4 to 0.6 eV too large, while wide-gap BN's ionisation energy was 1.5 eV too small. Those tests were all without HSE06."}, "notes": ["Energies are for each Å² that the layer has in the crystal.", "Here k is in the reciprocal vectors of the layer's cell.", "The f electrons may fill other orbitals in each run in HSE06 or with spin–orbit coupling, which isn't checked, so those gaps are less sure.", "The layer's other figures leave out spin–orbit coupling.", "The free layer keeps the order of spins that it has within the crystal, and no other was tried.", "The shortest contact between the crystal's layers is O–F.", "The layer was relaxed with about 14 Å of vacuum between its images, keeping its symmetry, and wasn't tested for distortions or unstable vibrations. Its cell is converged to about 0.3% by its stress, with any steps made between relaxations in fixed cells.", "The space group and the ground state are the bulk crystal's, as are the sizes of the errors in the later notes, though their warnings about the method hold for the layer too.", "The remaining notes are on the crystal's structure and ground state.", "A partly filled 5f shell has several states in r²SCAN, and a calculation can end in one that is up to 0.1 eV per atom above the lowest, with another gap and another ranking of the magnetic orders. An order of the 5f electrons can distort a crystal far more here than it really does: in our tests it strained a cubic one by 3.5%.", "r²SCAN puts the filled 5f levels of plutonium too high and the empty ones too low, so the real gap may be much wider than r²SCAN's, as it was by 1.5 to 2 eV in our tests of three dioxides.", "r²SCAN+rVV10 can choose the wrong magnetic order, or give one to a crystal that really has none."], "caution": "Some of these results are doubtful; see the notes after them.", "structure": {"free_layer": {"layer_group_in_its_standard_setting": "c2/m11", "cell": {"a": 5.481, "b": 5.481, "gamma": 115.95}, "columns": ["element", "x", "y", "height_Å", "moment_within_its_sphere_μB"], "atoms": [["Pu", 0.5, 0.5, 0.0, 3.55], ["P", 0.8594, 0.1406, -1.582, 0.0], ["P", 0.1406, 0.8594, 1.582, 0.0], ["O", 0.1652, 0.2705, -1.422, -0.01], ["O", 0.7295, 0.8348, -1.422, -0.01], ["O", 0.7258, 0.2742, -0.709, -0.01], ["O", 0.2742, 0.7258, 0.709, -0.01], ["O", 0.2705, 0.1652, 1.422, -0.01], ["O", 0.8348, 0.7295, 1.422, -0.01], ["F", 0.8071, 0.1929, -3.046, 0.0], ["F", 0.1929, 0.8071, 3.046, 0.0]], "relaxed_in": "r²SCAN+rVV10"}, "bulk_crystal": {"cell": {"a": 9.75, "b": 5.784, "c": 5.453, "beta": 91.52}, "sites": [["Pu", "2a", 0, 0, 0], ["P", "4i", 0.3422, 0, 0.708], ["O", "4i", 0.2031, 0, 0.8246], ["O", "8j", 0.0764, 0.2815, 0.2431], ["F", "4i", 0.3132, 0, 0.4265]], "relaxed_in": "r²SCAN+rVV10", "starting_structure": "a calculated one, made by putting other elements into a structure from the Materials Project or the Crystallography Open Database and relaxing it with the learned potential PET-OMat"}}, "values": {"exfoliation_energy_meV_per_Å2": 16.3, "exfoliation_energy_meV_per_atom": 42, "layer_band_gap_eV": 1.22, "layer_gap_is_direct": false, "layer_least_direct_gap_within_one_spin_eV": 1.37, "layer_valence_top_at": "Γ", "layer_conduction_bottom_at": "k = (0.5, −0.5)", "layer_band_gap_hse06_eV": 3.03, "layer_ionisation_energy_eV": 7.45, "layer_electron_affinity_eV": 6.23, "layer_magnetic_order": "ferromagnetic", "layer_net_moment_μB_per_formula_unit": 4.0, "layer_thickness_between_outermost_nuclei_Å": 6.09, "layer_strain_when_freed_percent": {"least": -4.7, "greatest": 0.5}, "layer_spacing_in_the_crystal_Å": 5.45, "shortest_contact_between_layers_Å": 2.98}, "ground_state": {"method": "r²SCAN+rVV10", "program": "dft", "energy_above_hull_meV_per_atom": 0, "magnetic_order": "ferromagnetic", "kind_of_order_is_decided_in_this_method": false}, "notes_on_the_results": {"notes": ["Where the edges lie is less sure than the gap, since other valleys may come close.", "In HSE06, by the DFT code, at the same positions and without spin–orbit coupling, the layer's gap is 3.03 eV. The crystal's gap in HSE06 is 3.00 eV.", "In the DFT code's r²SCAN+rVV10, the layer's gap is 1.39 eV with spin–orbit coupling and 1.22 eV without. The run with the coupling was started with the spins along the layer's normal.", "The layer keeps about the crystal's gap, which suggests that its f electrons fill the same orbitals. If they don't, the exfoliation energy may be far off.", "The remaining notes are on the crystal's structure and ground state.", "The crystal's relaxation began in space group P-3m1 with 11 atoms in the primitive cell, and didn't keep that symmetry.", "The ground state's moments on plutonium are the spins alone, without the orbital moments that spin–orbit coupling brings. The real moments on plutonium, and their order, may be quite different, or they may vanish.", "The magnetic order is undecided, since an order that lay near or below parallel spins in rougher runs has no final run on this structure."]}, "run_times": {"this_property": ["r²SCAN+rVV10 single point, 11 runs (22 atoms, spin-polarised): from 35 s (60 k-points) to 2.0 min (12 k-points, cell with vacuum) on 16 vCPUs, summing to 12 min.", "r²SCAN+rVV10 single point (11 atoms, 25 k-points, spin-polarised, cell with vacuum): 2.1 min on 4 vCPUs (AMD EPYC).", "r²SCAN+rVV10 relaxation in a fixed cell, 8 runs (22 atoms, 12 k-points, spin-polarised, cell with vacuum): from 2.6 min to 6.5 min (both of those: 7 steps) on 16 vCPUs, summing to 29 min.", "r²SCAN+rVV10 single point with band energies, 5 runs (11 atoms, spin-polarised, cell with vacuum): from 43 s (15 k-points, bands at 13 k-points) to 62 s (25 k-points, bands at 20 k-points) on 16 vCPUs, summing to 4.5 min.", "HSE06 single point with band energies, 4 runs (11 atoms, spin-polarised): from 2.8 min (50 k-points, bands at 3 k-points) to 10 min (15 k-points, bands at 5 k-points, cell with vacuum) on 16 vCPUs, summing to 22 min.", "PBEsol+U single point, 4 runs (11 atoms, spin-polarised): from 7 s (18 k-points) to 20 s (9 k-points, cell with vacuum) on 4 vCPUs, summing to 47 s.", "PBEsol+U search for the lowest filling of the orbitals, 2 runs (11 atoms, spin-polarised, light settings): 18 s (18 k-points) and 52 s (9 k-points, cell with vacuum) on 4 vCPUs.", "r²SCAN+rVV10+SOC single point with band energies, 2 runs (11 atoms, 15 k-points, cell with vacuum): 55 s (bands at 13 k-points) and 78 s (with a search for the band edges over many further k-points) on 16 vCPUs (AMD EPYC).", "Together these used 19 vCPU-hours."]}}